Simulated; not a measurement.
{"material": "ScCo on 4H-SiC(000-1)", "family": "contacts to silicon carbide", "design": {"semiconductor": "4H-SiC", "face": "(000-1)", "contact": "ScCo"}, "name": "ScCo on 4H-SiC(000-1)", "semiconductor": "4H-SiC", "semiconductor_face": "(000-1)", "contact": "ScCo", "contact_structure": "relaxed from COD 1523971", "contact_space_group": "Pm-3m", "spin": "none, so any magnetic order is left out", "terminating_element": null, "segregated_element": null, "method": "Periodic cells of alternating semiconductor and contact, each with two interfaces and its own orientation of the contact, which takes the strain. The learned potential PET-MAD chose each cell's endings and arrangement. Our DFT code then relaxed all but the semiconductor's middle in r²SCAN (PAW, 480 eV). A barrier joins r²SCAN's Fermi level to the bulk's HSE06 band edges through the electrostatic potential in that middle, with spin–orbit coupling in the valence edge. It is the named face's, and the interface energy is the mean of that face's and the opposite one's. The interface energy is against the bulk semiconductor and the strained contact, whose strain energy is the learned potential's, at the chemical potentials given, which are in the middle of any range that is left free, and against the pure element for any added atoms. That with no reservoir has each cell at the potentials that favour it least, of those that the two crystals allow. A relaxation has settled once its forces are under 0.12 eV/Å and the next step promises under 0.03 eV, or once they are under 0.35 eV/Å and two steps have gained under 0.03 eV.", "check_against_measurements": {"summary": "This method failed its comparison with measurements on such contacts. Against 8 published barriers of cleanly laid or reacted contacts on bare 6H-SiC, it was 0.39 eV off (root mean square), and 0.18 eV too high on average. Seven more, on oxygen-covered 3C-SiC, were 0.71 eV too low. Over all 15, the difference between two contacts was 0.51 eV off, which is worse than the 0.41 eV of predicting none, and had the right sign in only 12 of 23 pairs that differ by 0.2 eV or more. Most compounds, and interface energies, are unchecked. The calculated gaps are 0.11 to 0.14 eV under the measured ones in Hara's thesis (Kyoto University). So these values are this method's, and aren't known to be a real contact's.", "properties": {}}, "notes": ["on this polar face the barrier is rough, as the potential's slope in the semiconductor's middle is followed in a straight line to the face", "every interface is clean and at 0 K; the search lets the outer 3 to 4 Å of each crystal mix, which for a reactive metal can take up most or all of the contact, as that may be only 11 Å thick", "the search is short and can miss the lowest arrangement, and the barriers have no image lowering or band bending", "the k-mesh is shifted to leave out the zone's centre, so states at a band's very edge aren't sampled; a negative barrier means that the Fermi level lies in the band, and its size is rough", "VASP supplied the band edges' small steps from the k-mesh to the true extrema, and the spin–orbit shift", "the search could add or remove outer atoms, so the element that meets the contact needn't be the one that usually ends this face"], "electron_barrier_eV": 2.27, "hole_barrier_eV": 0.87, "hse06_band_gap_eV": 3.14, "interface_energy_J_per_m2": 2.14, "interface_energy_with_no_reservoir_J_per_m2": 2.27, "values_are": "means over the cells", "cells_without_a_result": 0, "barrier_standard_error_eV": 0.19, "barrier_standard_error_is": "from the 0.27 eV by which such a contact's cells usually scatter", "chemical_potentials_against_the_elements_eV": {"Si": -0.36, "C": -0.36, "Sc": -0.32, "Co": -0.32}, "cells": [{"contact_face": "(111)", "contact_strains_percent": [4.0, 4.0], "area_angstrom2": 73.7, "formula": "C68Co29Sc33Si69", "electron_barrier_eV": 2.28, "hole_barrier_eV": 0.86, "interface_energy_J_per_m2": 2.12, "rough_electron_barrier_at_the_opposite_face_eV": 1.13, "depth_of_the_deepest_atom_whose_bonding_differs_from_the_bulks_angstrom": 5.1, "k_mesh": [4, 4, 1], "largest_force_eV_per_angstrom": 0.176, "relaxation_settled": true, "thickest_mixed_layer_angstrom": 1.4, "contact_atoms": 62, "contact_atoms_over_3.6_angstrom_from_the_semiconductors": 36, "structure_from_the_learned_potential": {"lattice_angstrom": [[9.227, 0.0, 0.0], [4.614, 7.991, 0.0], [-4.59, -0.055, 33.169]], "species": ["Co", "Co", "Co", "Co", "Sc", "Sc", "Sc", "Sc", "Co", "Co", "Co", "Co", "Sc", "Sc", "Sc", "C", "Sc", "C", "C", "C", "C", "Sc", "Co", "Si", "Si", "C", "Si", "Si", "Si", "Si", "C", "C", "C", "C", "C", "C", "C", "C", "Si", "Si", "Si", "Si", "Si", "Si", "Si", "Si", "Si", "Si", "Si", "Si", "C", "C", "C", "C", "C", "C", "C", "C", "C", "Si", "Si", "Si", "Si", "Si", "Si", "Si", "Si", "Si", "C", "C", "C", "C", "C", "C", "C", "C", "C", "Si", "Si", "Si", "Si", "Si", "Si", "Si", "Si", "Si", "C", "C", "C", "C", "C", "C", "C", "C", "C", "Si", "Si", "Si", "Si", "Si", "Si", "Si", "Si", "Si", "C", "C", "C", "C", "C", "C", "C", "C", "C", "Si", "Si", "Si", "Si", "Si", "Si", "Si", "Si", "Si", "C", "C", "C", "C", "C", "C", "C", "C", "C", "Si", "Si", "Si", "Si", "Si", "Si", "Si", "Si", "Si", "C", "C", "C", "C", "C", "C", "C", "C", "C", "Si", "Si", "Si", "Si", "Si", "Sc", "Sc", "Sc", "Sc", "Co", "Si", "Co", "Co", "Co", "Sc", "Sc", "Sc", "Sc", "Co", "Co", "Co", "Co", "Sc", "Sc", "Sc", "Sc", "Co", "Co", "Co", "Co", "Sc", "Sc", "Sc", "Sc", "Co", "Co", "Co", "Co", "Sc", "Sc", "Sc", "Sc", "Co", "Co", "Co", "Co", "Sc", "Sc", "Sc", "Sc"], "cartesian_positions_angstrom": [[3.802, 4.628, -13.053], [6.256, 0.554, -13.008], [8.445, 4.728, -13.018], [1.545, 0.622, -12.991], [5.939, 3.214, -12.432], [8.558, 7.367, -12.23], [10.75, 3.343, -12.104], [13.132, 7.192, -12.006], [10.71, 5.898, -11.439], [8.719, 1.696, -11.201], [6.333, 5.986, -11.26], [4.024, 2.091, -11.093], [7.766, 3.875, -10.57], [4.052, 4.641, -10.357], [6.243, 0.757, -10.382], [5.621, 3.017, -10.191], [1.723, 0.582, -10.417], [9.748, 2.681, -10.046], [4.026, 0.532, -9.902], [5.172, 6.546, -9.911], [10.971, 6.03, -9.712], [8.664, 6.395, -9.567], [10.873, 4.102, -9.563], [6.022, 3.345, -8.363], [4.753, 6.236, -8.044], [7.7, 4.315, -8.428], [4.449, 0.73, -8.013], [9.262, 3.298, -8.153], [3.044, 3.45, -7.888], [10.865, 6.124, -7.851], [6.093, 1.648, -7.445], [4.646, 4.383, -7.467], [9.196, 6.914, -7.275], [10.71, 4.338, -7.299], [3.063, 1.703, -7.226], [9.192, 1.676, -7.228], [12.388, 7.023, -7.285], [6.218, 6.944, -7.135], [7.719, 0.781, -7.987], [7.65, 5.681, -7.2], [1.54, 0.753, -7.77], [6.152, 1.759, -5.462], [7.69, 4.531, -5.243], [9.248, 7.1, -5.342], [9.194, 1.772, -5.354], [10.75, 4.401, -5.387], [12.328, 7.08, -5.379], [3.078, 1.758, -5.344], [4.626, 4.423, -5.457], [6.131, 7.108, -5.276], [7.669, 0.872, -4.75], [9.214, 3.555, -4.733], [10.777, 6.189, -4.755], [1.518, 0.903, -4.713], [3.084, 3.548, -4.766], [4.611, 6.179, -4.729], [4.633, 0.888, -4.753], [6.152, 3.542, -4.79], [7.698, 6.298, -4.625], [7.69, 0.888, -2.832], [9.227, 3.552, -2.832], [10.765, 6.215, -2.832], [1.538, 0.888, -2.832], [3.076, 3.552, -2.832], [4.614, 6.215, -2.832], [4.614, 0.888, -2.832], [6.152, 3.552, -2.832], [7.69, 6.215, -2.832], [0.0, 0.0, -2.209], [1.538, 2.664, -2.209], [3.076, 5.327, -2.209], [3.076, 0.0, -2.209], [4.614, 2.664, -2.209], [6.152, 5.327, -2.209], [6.152, 0.0, -2.209], [7.69, 2.664, -2.209], [9.227, 5.327, -2.209], [0.0, 0.0, -0.315], [1.538, 2.664, -0.315], [3.076, 5.327, -0.315], [3.076, 0.0, -0.315], [4.614, 2.664, -0.315], [6.152, 5.327, -0.315], [6.152, 0.0, -0.315], [7.69, 2.664, -0.315], [9.227, 5.327, -0.315], [7.69, 0.888, 0.315], [9.227, 3.552, 0.315], [10.765, 6.215, 0.315], [1.538, 0.888, 0.315], [3.076, 3.552, 0.315], [4.614, 6.215, 0.315], [4.614, 0.888, 0.315], [6.152, 3.552, 0.315], [7.69, 6.215, 0.315], [7.69, 0.888, 2.203], [9.227, 3.552, 2.203], [10.765, 6.215, 2.203], [1.538, 0.888, 2.203], [3.076, 3.552, 2.203], [4.614, 6.215, 2.203], [4.614, 0.888, 2.203], [6.152, 3.552, 2.203], [7.69, 6.215, 2.203], [6.152, 1.776, 2.826], [7.69, 4.44, 2.826], [9.227, 7.103, 2.826], [9.227, 1.776, 2.826], [10.765, 4.44, 2.826], [12.303, 7.103, 2.826], [3.076, 1.776, 2.826], [4.614, 4.44, 2.826], [6.152, 7.103, 2.826], [6.151, 1.766, 4.732], [7.691, 4.44, 4.725], [9.216, 7.11, 4.724], [9.244, 1.766, 4.73], [10.766, 4.442, 4.705], [12.314, 7.108, 4.723], [3.057, 1.764, 4.731], [4.611, 4.441, 4.725], [6.152, 7.111, 4.742], [7.705, 0.894, 5.357], [9.234, 3.549, 5.328], [10.764, 6.221, 5.312], [1.536, 0.879, 5.404], [3.069, 3.547, 5.329], [4.622, 6.212, 5.371], [4.598, 0.896, 5.358], [6.15, 3.548, 5.352], [7.682, 6.211, 5.371], [10.765, 6.265, 7.184], [9.284, 3.53, 7.208], [6.152, 3.542, 7.23], [3.018, 3.53, 7.21], [7.733, 0.863, 7.263], [4.568, 0.863, 7.267], [4.618, 6.234, 7.281], [7.684, 6.236, 7.281], [1.537, 0.862, 7.386], [6.15, 0.025, 7.766], [12.279, 5.331, 7.778], [9.25, 5.331, 7.776], [4.592, 2.683, 7.849], [7.712, 2.682, 7.849], [6.152, 5.289, 7.909], [1.537, 2.658, 7.91], [4.599, 7.96, 7.965], [7.701, 7.961, 7.967], [9.476, 5.135, 9.615], [12.068, 5.147, 9.621], [4.302, 3.043, 9.672], [8.019, 3.039, 9.672], [6.158, 5.02, 9.8], [6.178, 0.409, 9.842], [4.418, 7.535, 10.305], [7.922, 7.535, 10.305], [10.774, 2.738, 10.287], [10.761, 6.065, 11.167], [6.162, 2.863, 11.232], [4.058, 1.791, 11.457], [8.269, 1.788, 11.455], [6.162, 6.243, 11.599], [8.357, 4.654, 12.128], [3.962, 4.648, 12.131], [1.555, 0.668, 12.559], [6.163, 0.451, 12.6], [10.779, 3.289, 13.054], [8.44, 7.254, 13.119], [13.118, 7.259, 13.117], [6.162, 3.294, 13.336], [8.457, 2.005, 14.119], [10.777, 5.796, 13.996], [3.881, 1.997, 14.128], [6.16, 5.922, 14.159], [1.557, 0.617, 15.009], [3.873, 4.599, 14.861], [6.165, 0.607, 15.02], [8.46, 4.602, 14.852], [6.165, 3.278, 15.914], [8.499, 7.253, 15.77], [10.797, 3.252, 15.753], [13.054, 7.266, 15.764], [8.479, 1.94, 16.673], [10.793, 5.913, 16.63], [3.853, 1.926, 16.699], [6.17, 5.952, 16.675], [3.837, 4.607, 17.537], [1.564, 0.611, 17.561], [8.534, 4.601, 17.498], [6.131, 0.566, 17.559], [6.147, 3.258, 18.434], [8.523, 7.238, 18.446], [10.767, 3.25, 18.29], [13.095, 7.286, 18.375], [10.813, 5.937, 19.282], [8.362, 1.912, 19.227], [6.223, 5.907, 19.182], [3.888, 1.92, 19.337]]}, "structure_relaxed_in_r2scan": {"lattice_angstrom": [[9.227, 0.0, 0.0], [4.614, 7.991, 0.0], [-4.582, 0.125, 33.085]], "species": ["Co", "Co", "Co", "Co", "Sc", "Sc", "Sc", "Sc", "Co", "Co", "Co", "Co", "Sc", "Sc", "Sc", "C", "Sc", "C", "C", "C", "C", "Sc", "Co", "Si", "Si", "C", "Si", "Si", "Si", "Si", "C", "C", "C", "C", "C", "C", "C", "C", "Si", "Si", "Si", "Si", "Si", "Si", "Si", "Si", "Si", "Si", "Si", "Si", "C", "C", "C", "C", "C", "C", "C", "C", "C", "Si", "Si", "Si", "Si", "Si", "Si", "Si", "Si", "Si", "C", "C", "C", "C", "C", "C", "C", "C", "C", "Si", "Si", "Si", "Si", "Si", "Si", "Si", "Si", "Si", "C", "C", "C", "C", "C", "C", "C", "C", "C", "Si", "Si", "Si", "Si", "Si", "Si", "Si", "Si", "Si", "C", "C", "C", "C", "C", "C", "C", "C", "C", "Si", "Si", "Si", "Si", "Si", "Si", "Si", "Si", "Si", "C", "C", "C", "C", "C", "C", "C", "C", "C", "Si", "Si", "Si", "Si", "Si", "Si", "Si", "Si", "Si", "C", "C", "C", "C", "C", "C", "C", "C", "C", "Si", "Si", "Si", "Si", "Si", "Sc", "Sc", "Sc", "Sc", "Co", "Si", "Co", "Co", "Co", "Sc", "Sc", "Sc", "Sc", "Co", "Co", "Co", "Co", "Sc", "Sc", "Sc", "Sc", "Co", "Co", "Co", "Co", "Sc", "Sc", "Sc", "Sc", "Co", "Co", "Co", "Co", "Sc", "Sc", "Sc", "Sc", "Co", "Co", "Co", "Co", "Sc", "Sc", "Sc", "Sc"], "cartesian_positions_angstrom": [[3.772, 4.481, -13.045], [6.224, 0.433, -12.993], [8.49, 4.605, -13.034], [1.541, 0.504, -12.972], [5.959, 3.151, -12.404], [8.563, 7.252, -12.172], [10.759, 3.187, -12.071], [13.11, 7.043, -11.946], [10.715, 5.842, -11.439], [8.735, 1.461, -10.977], [6.452, 5.862, -11.207], [4.03, 2.014, -11.126], [7.937, 3.694, -10.569], [4.109, 4.554, -10.365], [6.225, 0.674, -10.361], [5.714, 2.98, -10.21], [1.755, 0.426, -10.38], [9.895, 2.522, -9.829], [4.046, 0.466, -9.9], [5.078, 6.5, -9.975], [10.972, 5.917, -9.703], [8.713, 6.326, -9.533], [10.991, 4.037, -9.751], [6.057, 3.335, -8.377], [4.752, 6.24, -8.099], [7.745, 4.319, -8.462], [4.435, 0.725, -8.023], [9.319, 3.31, -8.113], [3.036, 3.474, -7.894], [10.86, 6.097, -7.834], [6.094, 1.648, -7.447], [4.664, 4.383, -7.491], [9.191, 6.909, -7.268], [10.725, 4.338, -7.223], [3.064, 1.725, -7.241], [9.191, 1.695, -7.191], [12.383, 7.033, -7.326], [6.218, 6.959, -7.177], [7.739, 0.816, -7.985], [7.636, 5.689, -7.219], [1.527, 0.814, -7.797], [6.144, 1.755, -5.459], [7.687, 4.518, -5.245], [9.243, 7.095, -5.337], [9.189, 1.769, -5.336], [10.75, 4.4, -5.344], [12.333, 7.082, -5.394], [3.081, 1.766, -5.356], [4.633, 4.421, -5.468], [6.134, 7.108, -5.298], [7.661, 0.868, -4.746], [9.212, 3.55, -4.714], [10.779, 6.199, -4.749], [1.523, 0.903, -4.718], [3.09, 3.549, -4.752], [4.614, 6.182, -4.739], [4.625, 0.884, -4.753], [6.149, 3.54, -4.786], [7.692, 6.291, -4.629], [7.69, 0.888, -2.832], [9.227, 3.552, -2.832], [10.765, 6.215, -2.832], [1.538, 0.888, -2.832], [3.076, 3.552, -2.832], [4.614, 6.215, -2.832], [4.614, 0.888, -2.832], [6.152, 3.552, -2.832], [7.69, 6.215, -2.832], [0.0, 0.0, -2.209], [1.538, 2.664, -2.209], [3.076, 5.327, -2.209], [3.076, 0.0, -2.209], [4.614, 2.664, -2.209], [6.152, 5.327, -2.209], [6.152, 0.0, -2.209], [7.69, 2.664, -2.209], [9.227, 5.327, -2.209], [0.0, 0.0, -0.315], [1.538, 2.664, -0.315], [3.076, 5.327, -0.315], [3.076, 0.0, -0.315], [4.614, 2.664, -0.315], [6.152, 5.327, -0.315], [6.152, 0.0, -0.315], [7.69, 2.664, -0.315], [9.227, 5.327, -0.315], [7.69, 0.888, 0.315], [9.227, 3.552, 0.315], [10.765, 6.215, 0.315], [1.538, 0.888, 0.315], [3.076, 3.552, 0.315], [4.614, 6.215, 0.315], [4.614, 0.888, 0.315], [6.152, 3.552, 0.315], [7.69, 6.215, 0.315], [7.69, 0.888, 2.203], [9.227, 3.552, 2.203], [10.765, 6.215, 2.203], [1.538, 0.888, 2.203], [3.076, 3.552, 2.203], [4.614, 6.215, 2.203], [4.614, 0.888, 2.203], [6.152, 3.552, 2.203], [7.69, 6.215, 2.203], [6.152, 1.776, 2.826], [7.69, 4.44, 2.826], [9.227, 7.103, 2.826], [9.227, 1.776, 2.826], [10.765, 4.44, 2.826], [12.303, 7.103, 2.826], [3.076, 1.776, 2.826], [4.614, 4.44, 2.826], [6.152, 7.103, 2.826], [6.155, 1.768, 4.732], [7.688, 4.437, 4.726], [9.214, 7.113, 4.725], [9.244, 1.769, 4.729], [10.768, 4.441, 4.706], [12.313, 7.108, 4.725], [3.056, 1.763, 4.73], [4.612, 4.443, 4.726], [6.155, 7.109, 4.742], [7.707, 0.896, 5.354], [9.234, 3.552, 5.326], [10.762, 6.22, 5.304], [1.533, 0.878, 5.4], [3.072, 3.547, 5.327], [4.623, 6.212, 5.371], [4.599, 0.903, 5.353], [6.147, 3.547, 5.352], [7.684, 6.206, 5.37], [10.765, 6.263, 7.172], [9.287, 3.534, 7.202], [6.152, 3.55, 7.228], [3.015, 3.533, 7.203], [7.736, 0.866, 7.261], [4.567, 0.866, 7.261], [4.611, 6.244, 7.285], [7.69, 6.242, 7.283], [1.539, 0.864, 7.383], [6.15, 0.021, 7.752], [12.277, 5.332, 7.783], [9.252, 5.332, 7.777], [4.594, 2.693, 7.853], [7.709, 2.692, 7.855], [6.15, 5.292, 7.909], [1.536, 2.66, 7.907], [4.598, 7.966, 7.969], [7.705, 7.964, 7.968], [9.525, 5.155, 9.61], [11.998, 5.157, 9.614], [4.279, 3.033, 9.676], [8.024, 3.045, 9.675], [6.157, 5.016, 9.796], [6.154, 0.442, 9.807], [4.393, 7.536, 10.3], [7.912, 7.531, 10.296], [10.764, 2.754, 10.274], [10.761, 6.179, 11.227], [6.148, 2.901, 11.22], [4.051, 1.778, 11.47], [8.245, 1.789, 11.47], [6.145, 6.258, 11.583], [8.369, 4.695, 12.097], [3.935, 4.688, 12.094], [1.548, 0.698, 12.55], [6.152, 0.468, 12.564], [10.774, 3.298, 13.069], [8.423, 7.275, 13.124], [13.111, 7.272, 13.118], [6.157, 3.321, 13.325], [8.452, 2.039, 14.079], [10.772, 5.829, 13.982], [3.875, 2.033, 14.093], [6.156, 5.952, 14.116], [1.546, 0.638, 14.988], [3.872, 4.64, 14.839], [6.16, 0.642, 14.998], [8.452, 4.646, 14.834], [6.168, 3.31, 15.881], [8.494, 7.295, 15.739], [10.787, 3.288, 15.731], [13.051, 7.301, 15.735], [8.485, 1.964, 16.636], [10.786, 5.958, 16.611], [3.852, 1.964, 16.683], [6.17, 5.988, 16.624], [3.836, 4.631, 17.505], [1.568, 0.65, 17.516], [8.532, 4.643, 17.476], [6.129, 0.616, 17.53], [6.138, 3.288, 18.397], [8.496, 7.295, 18.403], [10.787, 3.285, 18.237], [13.09, 7.323, 18.333], [10.81, 5.993, 19.284], [8.39, 1.954, 19.198], [6.207, 5.947, 19.12], [3.887, 1.954, 19.351]]}}, {"contact_face": "(111)", "contact_strains_percent": [5.9, 5.9], "area_angstrom2": 57.4, "formula": "C52Co21Sc21Si54", "electron_barrier_eV": 2.26, "hole_barrier_eV": 0.88, "interface_energy_J_per_m2": 2.15, "rough_electron_barrier_at_the_opposite_face_eV": -0.09, "depth_of_the_deepest_atom_whose_bonding_differs_from_the_bulks_angstrom": 5.5, "k_mesh": [4, 4, 1], "largest_force_eV_per_angstrom": 0.146, "relaxation_settled": true, "thickest_mixed_layer_angstrom": 1.5, "contact_atoms": 42, "contact_atoms_over_3.6_angstrom_from_the_semiconductors": 18, "structure_from_the_learned_potential": {"lattice_angstrom": [[6.152, 5.327, 0.0], [-7.689, 2.664, 0.0], [6.806, 1.21, 31.438]], "species": ["Sc", "Sc", "Sc", "Co", "Co", "Co", "Sc", "C", "Sc", "Sc", "C", "C", "Co", "Co", "Co", "Sc", "Si", "Si", "C", "Si", "Si", "Si", "C", "C", "C", "Si", "C", "C", "C", "Si", "Si", "Si", "Si", "Si", "Si", "Si", "Si", "C", "C", "C", "C", "C", "C", "C", "Si", "Si", "Si", "Si", "Si", "Si", "Si", "C", "C", "C", "C", "C", "C", "C", "Si", "Si", "Si", "Si", "Si", "Si", "Si", "C", "C", "C", "C", "C", "C", "C", "Si", "Si", "Si", "Si", "Si", "Si", "Si", "C", "C", "C", "C", "C", "C", "C", "Si", "Si", "Si", "Si", "Si", "Si", "Si", "C", "C", "C", "C", "C", "C", "C", "Si", "Si", "Si", "Si", "Si", "Si", "Si", "C", "C", "C", "C", "C", "C", "C", "Si", "Si", "Si", "Si", "Si", "Sc", "Sc", "Co", "Co", "Co", "Co", "Sc", "Sc", "Sc", "Co", "Co", "Sc", "Sc", "Sc", "Co", "Co", "Co", "Sc", "Sc", "Sc", "Co", "Co", "Co", "Sc", "Sc", "Sc", "Co", "Co", "Co"], "cartesian_positions_angstrom": [[-6.181, 3.107, -12.614], [-1.581, 4.039, -12.495], [2.907, 4.916, -12.393], [-4.452, 4.934, -11.8], [0.419, 5.887, -11.832], [-1.271, 1.296, -11.74], [-1.994, 6.869, -10.954], [-3.072, 4.632, -10.811], [-3.648, 2.238, -10.618], [0.393, 2.647, -10.585], [-0.121, 4.944, -10.353], [3.829, 5.505, -10.16], [1.761, 5.074, -10.048], [-1.867, 4.502, -9.548], [0.04, 6.646, -9.413], [3.33, 3.277, -9.491], [-1.648, 0.7, -8.449], [-6.127, 3.34, -8.309], [0.001, 1.646, -8.582], [-1.564, 6.057, -7.903], [1.575, 5.974, -7.952], [-3.065, 3.451, -7.907], [1.456, 4.255, -7.144], [-3.042, 1.629, -7.394], [-4.662, 4.319, -7.317], [-0.013, 3.022, -7.375], [4.612, 4.37, -7.307], [-0.014, 6.988, -7.333], [-1.493, 4.238, -7.244], [3.058, 3.457, -6.923], [0.004, 1.883, -5.336], [1.451, 4.486, -5.263], [-4.632, 4.273, -5.345], [4.721, 4.508, -5.369], [-3.044, 1.729, -5.448], [-1.56, 4.429, -5.348], [0.0, 7.088, -5.44], [-6.19, 3.527, -4.75], [3.09, 3.529, -4.863], [-3.069, 3.502, -4.751], [-1.522, 6.211, -4.753], [-1.516, 0.911, -4.748], [-0.031, 3.614, -4.629], [1.55, 6.246, -4.749], [-6.152, 3.552, -2.832], [3.076, 3.552, -2.832], [-3.076, 3.552, -2.832], [-1.538, 6.215, -2.832], [-1.538, 0.888, -2.832], [0.0, 3.552, -2.832], [1.538, 6.215, -2.832], [-4.614, 2.664, -2.209], [-3.076, 5.327, -2.209], [-1.538, 2.664, -2.209], [0.0, 5.327, -2.209], [0.0, 0.0, -2.209], [1.538, 2.664, -2.209], [3.076, 5.327, -2.209], [-4.614, 2.664, -0.315], [-3.076, 5.327, -0.315], [-1.538, 2.664, -0.315], [0.0, 5.327, -0.315], [0.0, 0.0, -0.315], [1.538, 2.664, -0.315], [3.076, 5.327, -0.315], [-6.152, 3.552, 0.315], [3.076, 3.552, 0.315], [-3.076, 3.552, 0.315], [-1.538, 6.215, 0.315], [-1.538, 0.888, 0.315], [0.0, 3.552, 0.315], [1.538, 6.215, 0.315], [-6.152, 3.552, 2.203], [3.076, 3.552, 2.203], [-3.076, 3.552, 2.203], [-1.538, 6.215, 2.203], [-1.538, 0.888, 2.203], [0.0, 3.552, 2.203], [1.538, 6.215, 2.203], [0.0, 1.776, 2.826], [1.538, 4.44, 2.826], [-4.614, 4.44, 2.826], [4.614, 4.44, 2.826], [-3.076, 1.776, 2.826], [-1.538, 4.44, 2.826], [0.0, 7.103, 2.826], [-0.007, 1.773, 4.735], [1.53, 4.443, 4.728], [-4.608, 4.435, 4.72], [4.613, 4.448, 4.721], [-3.074, 1.772, 4.744], [-1.544, 4.437, 4.719], [0.013, 7.102, 4.717], [-6.148, 3.547, 5.332], [3.074, 3.555, 5.333], [-3.073, 3.55, 5.362], [-1.531, 6.224, 5.321], [-1.542, 0.878, 5.399], [-0.012, 3.554, 5.353], [1.54, 6.209, 5.384], [-1.523, 6.236, 7.188], [3.068, 3.547, 7.206], [-6.111, 3.529, 7.216], [-0.047, 3.537, 7.25], [-3.064, 3.521, 7.278], [1.536, 6.24, 7.308], [-1.544, 0.889, 7.329], [1.524, 2.657, 7.773], [-3.057, 5.354, 7.776], [-0.025, 5.334, 7.855], [-7.65, 2.661, 7.867], [-4.605, 2.679, 7.89], [-1.544, 2.653, 7.934], [3.047, 5.277, 7.936], [-2.845, 5.476, 9.619], [1.471, 2.555, 9.626], [-0.291, 5.353, 9.726], [-7.395, 2.753, 9.771], [2.939, 4.936, 9.844], [-4.532, 2.945, 10.144], [-1.299, 2.493, 10.214], [3.165, 2.891, 10.962], [0.932, 4.185, 11.1], [4.795, 4.953, 11.148], [-0.047, 6.874, 11.351], [-1.929, 5.148, 12.077], [1.009, 1.541, 12.096], [2.566, 6.082, 12.266], [-1.468, 2.5, 12.849], [3.087, 3.58, 13.098], [5.158, 5.16, 13.811], [0.561, 4.25, 13.794], [-4.045, 3.572, 13.736], [-2.057, 5.162, 14.633], [1.098, 1.704, 14.615], [2.687, 6.092, 14.704], [-1.502, 2.559, 15.44], [0.09, 6.974, 15.382], [3.123, 3.46, 15.583], [5.223, 5.199, 16.357], [0.551, 4.392, 16.311], [-4.06, 3.401, 16.304], [-2.002, 5.209, 17.2], [1.08, 1.61, 17.107], [2.631, 6.171, 17.161], [-1.428, 2.582, 17.995], [0.038, 6.95, 18.05], [3.109, 3.434, 18.138]]}, "structure_relaxed_in_r2scan": {"lattice_angstrom": [[6.152, 5.327, 0.0], [-7.689, 2.664, 0.0], [6.779, 1.109, 31.437]], "species": ["Sc", "Sc", "Sc", "Co", "Co", "Co", "Sc", "C", "Sc", "Sc", "C", "C", "Co", "Co", "Co", "Sc", "Si", "Si", "C", "Si", "Si", "Si", "C", "C", "C", "Si", "C", "C", "C", "Si", "Si", "Si", "Si", "Si", "Si", "Si", "Si", "C", "C", "C", "C", "C", "C", "C", "Si", "Si", "Si", "Si", "Si", "Si", "Si", "C", "C", "C", "C", "C", "C", "C", "Si", "Si", "Si", "Si", "Si", "Si", "Si", "C", "C", "C", "C", "C", "C", "C", "Si", "Si", "Si", "Si", "Si", "Si", "Si", "C", "C", "C", "C", "C", "C", "C", "Si", "Si", "Si", "Si", "Si", "Si", "Si", "C", "C", "C", "C", "C", "C", "C", "Si", "Si", "Si", "Si", "Si", "Si", "Si", "C", "C", "C", "C", "C", "C", "C", "Si", "Si", "Si", "Si", "Si", "Sc", "Sc", "Co", "Co", "Co", "Co", "Sc", "Sc", "Sc", "Co", "Co", "Sc", "Sc", "Sc", "Co", "Co", "Co", "Sc", "Sc", "Sc", "Co", "Co", "Co", "Sc", "Sc", "Sc", "Co", "Co", "Co"], "cartesian_positions_angstrom": [[-6.149, 3.201, -12.67], [-1.567, 4.128, -12.565], [2.952, 5.011, -12.468], [-4.447, 5.027, -11.865], [0.474, 5.959, -11.898], [-1.262, 1.304, -11.761], [-1.949, 6.981, -10.964], [-3.092, 4.665, -10.881], [-3.626, 2.285, -10.644], [0.372, 2.665, -10.629], [-0.157, 5.017, -10.486], [3.836, 5.547, -10.189], [1.768, 5.077, -10.094], [-1.83, 4.516, -9.708], [0.042, 6.625, -9.391], [3.365, 3.342, -9.543], [-1.649, 0.71, -8.463], [-6.136, 3.321, -8.337], [0.003, 1.662, -8.6], [-1.564, 6.016, -7.922], [1.581, 5.983, -7.966], [-3.033, 3.472, -7.958], [1.451, 4.264, -7.13], [-3.035, 1.635, -7.394], [-4.659, 4.314, -7.359], [-0.021, 3.041, -7.385], [4.615, 4.361, -7.321], [-0.023, 6.981, -7.327], [-1.494, 4.236, -7.191], [3.048, 3.452, -6.988], [0.004, 1.869, -5.334], [1.46, 4.476, -5.263], [-4.631, 4.282, -5.374], [4.707, 4.494, -5.39], [-3.042, 1.73, -5.458], [-1.554, 4.422, -5.327], [-0.004, 7.08, -5.449], [-6.178, 3.525, -4.75], [3.091, 3.529, -4.84], [-3.077, 3.504, -4.744], [-1.53, 6.208, -4.743], [-1.521, 0.899, -4.746], [-0.023, 3.6, -4.616], [1.549, 6.24, -4.743], [-6.152, 3.552, -2.832], [3.076, 3.552, -2.832], [-3.076, 3.552, -2.832], [-1.538, 6.215, -2.832], [-1.538, 0.888, -2.832], [0.0, 3.552, -2.832], [1.538, 6.215, -2.832], [-4.614, 2.664, -2.209], [-3.076, 5.327, -2.209], [-1.538, 2.664, -2.209], [0.0, 5.327, -2.209], [0.0, 0.0, -2.209], [1.538, 2.664, -2.209], [3.076, 5.327, -2.209], [-4.614, 2.664, -0.315], [-3.076, 5.327, -0.315], [-1.538, 2.664, -0.315], [0.0, 5.327, -0.315], [0.0, 0.0, -0.315], [1.538, 2.664, -0.315], [3.076, 5.327, -0.315], [-6.152, 3.552, 0.315], [3.076, 3.552, 0.315], [-3.076, 3.552, 0.315], [-1.538, 6.215, 0.315], [-1.538, 0.888, 0.315], [0.0, 3.552, 0.315], [1.538, 6.215, 0.315], [-6.152, 3.552, 2.203], [3.076, 3.552, 2.203], [-3.076, 3.552, 2.203], [-1.538, 6.215, 2.203], [-1.538, 0.888, 2.203], [0.0, 3.552, 2.203], [1.538, 6.215, 2.203], [0.0, 1.776, 2.826], [1.538, 4.44, 2.826], [-4.614, 4.44, 2.826], [4.614, 4.44, 2.826], [-3.076, 1.776, 2.826], [-1.538, 4.44, 2.826], [0.0, 7.103, 2.826], [-0.008, 1.772, 4.741], [1.53, 4.443, 4.732], [-4.608, 4.435, 4.725], [4.612, 4.449, 4.724], [-3.075, 1.774, 4.749], [-1.543, 4.438, 4.723], [0.014, 7.104, 4.72], [-6.149, 3.549, 5.329], [3.074, 3.554, 5.327], [-3.072, 3.555, 5.357], [-1.53, 6.227, 5.314], [-1.543, 0.878, 5.395], [-0.011, 3.555, 5.349], [1.54, 6.209, 5.379], [-1.523, 6.238, 7.183], [3.067, 3.549, 7.205], [-6.113, 3.53, 7.219], [-0.047, 3.536, 7.252], [-3.06, 3.525, 7.282], [1.534, 6.238, 7.311], [-1.544, 0.891, 7.338], [1.526, 2.656, 7.774], [-3.054, 5.362, 7.778], [-0.031, 5.335, 7.854], [-7.647, 2.659, 7.868], [-4.602, 2.678, 7.878], [-1.544, 2.654, 7.927], [3.045, 5.275, 7.938], [-2.884, 5.505, 9.614], [1.478, 2.594, 9.624], [-0.285, 5.344, 9.722], [-7.411, 2.744, 9.769], [2.947, 4.915, 9.83], [-4.567, 2.972, 10.13], [-1.291, 2.505, 10.222], [3.162, 2.89, 10.974], [0.945, 4.22, 11.098], [4.787, 5.012, 11.145], [-0.046, 6.87, 11.341], [-1.955, 5.159, 12.041], [0.994, 1.566, 12.057], [2.588, 6.079, 12.267], [-1.46, 2.482, 12.839], [3.087, 3.586, 13.088], [5.181, 5.147, 13.782], [0.541, 4.26, 13.759], [-4.068, 3.582, 13.676], [-2.076, 5.17, 14.606], [1.091, 1.746, 14.581], [2.692, 6.079, 14.666], [-1.506, 2.559, 15.402], [0.084, 6.994, 15.325], [3.124, 3.439, 15.554], [5.216, 5.198, 16.32], [0.525, 4.377, 16.268], [-4.051, 3.412, 16.255], [-1.99, 5.221, 17.154], [1.077, 1.62, 17.066], [2.606, 6.149, 17.087], [-1.44, 2.573, 17.954], [0.053, 6.958, 17.983], [3.098, 3.437, 18.116]]}}], "notes_on_the_results": {"notes": ["the search could add or remove atoms at the chemical potentials given, as if from a reservoir, and the interface energy includes what that gained; had the two crystals been their only source, with pure elements left over, the same cells would give 2.27 J/m², or less if those elements reacted in turn"]}, "run_times": ["structure search with the learned potential PET-MAD, 2 runs (148 to 199 atoms): 911 to 1,564 s each on 16 vCPUs (AMD EPYC).", "r²SCAN relaxation in our DFT code, 2 runs (148 to 199 atoms): 164 to 374 s each on 16 vCPUs (AMD EPYC).", "r²SCAN single point in our DFT code (199 atoms): 1,428 s on 16 vCPUs (AMD EPYC).", "r²SCAN single point in our DFT code (148 atoms): 119 s on 16 vCPUs (Intel Xeon)."]}